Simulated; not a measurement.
{"formula": "AlTaO4", "space_group": "Pbcn", "property": "surface energy and band edges", "of": {"face": "(0 1 0)", "termination": "2 O, with Al at 0.09 Å beneath it as cut"}, "method": {"name": "r²SCAN on a slab, with HSE06 for the band edges that are marked so", "program": "dft", "known_error": "In our tests on ten faces, ionisation energies were on average 0.4 eV off in HSE06 and 0.8 in r²SCAN, and up to 1.1 and 1.7 too low (MgO), and seven faces' affinities 0.3 and 0.4 eV off on average, and up to 0.9 and 1.2; the surface energy is untested."}, "notes": ["The band edges are the crystal's own, and leave out the face's states in the gap.", "The cut breaks 18.8 Al–O (1.92 Å) bonds per nm², for the two new faces together.", "The slab is bare and stoichiometric. A learned potential (PET-OMat) chose its cut and starting positions, from which r²SCAN relaxed it, with its middle held. A reconstruction may have been missed.", "The values leave out spin–orbit coupling.", "The remaining notes are on the crystal's structure and ground state.", "In a wide-gap oxide of Ti, V, Nb, Ta, Mo or W, the gap in r²SCAN is typically 0 to 15% below the measured edge of absorption, by our tests."], "values": {"surface_energy_J_per_m2": 1.43, "ionisation_energy_eV": 7.14, "electron_affinity_eV": 3.24, "ionisation_energy_hse06_eV": 7.93, "electron_affinity_hse06_eV": 2.94, "gap_at_face_eV": 3.65, "filled_surface_states_above_valence_top_eV": 0.26, "tensile_surface_stress_averaged_over_directions_N_per_m": 2.6, "outer_atoms_move_out_from_slab_middle_A": {"O": 0.06}}, "structure": {"cell": {"a": 4.473, "b": 11.287, "c": 4.758}, "sites": [["Al", "4c", 0, 0.0652, 0.25], ["Ta", "4c", 0, 0.3319, 0.25], ["O", "8d", 0.2261, 0.1873, 0.081], ["O", "8d", 0.2329, 0.0574, 0.577]], "relaxed_in": "r²SCAN", "starting_structure": "a measured one from the Crystallography Open Database", "slab": {"atoms": 48, "thickness_A": 22.6, "surface_cell": {"a": 4.47, "b": 4.76, "gamma": 90.0}}}, "ground_state": {"method": "r²SCAN", "program": "dft", "energy_above_hull_meV_per_atom": 0, "magnetic_order": "none"}, "run_times": {"this_property": ["The learned potential PET-OMat, first guess at the structure, which DFT may not use (24 atoms): 10 s on 4 vCPUs (Intel Xeon).", "The learned potential PET-OMat, screening and relaxations of candidate slabs, 4 runs: from 46 s (at most 128 atoms, 1 face) to 9.3 min (at most 128 atoms, 14 faces) on 16 vCPUs, summing to 16 min.", "r²SCAN relaxation in a fixed cell, 6 runs (cell with vacuum): from 24 s (24 atoms, 16 k-points, 4 steps) to 9.3 min (120 atoms, 8 k-points, 5 steps) on 16 vCPUs (AMD EPYC), summing to 23 min.", "r²SCAN single point, 6 runs (cell with vacuum): from 13 s (72 atoms, 6 k-points) to 3.2 min (120 atoms, 10 k-points) on 16 vCPUs (AMD EPYC), summing to 5.3 min.", "r²SCAN single point, 6 runs: from 5 s (24 atoms, 75 k-points) to 30 s (72 atoms, 3 k-points, cell with vacuum) on 4 vCPUs (AMD EPYC), summing to 72 s.", "r²SCAN single point with band energies, 3 runs (cell with vacuum): from 28 s (48 atoms, 25 k-points, bands at 46 k-points) to 4.2 min (120 atoms, 10 k-points, bands at 21 k-points) on 16 vCPUs (AMD EPYC), summing to 7.1 min.", "r²SCAN single point with band energies, 2 runs (24 atoms, bands at 1 k-point): 5 s (30 k-points) and 15 s (36 k-points) on 4 vCPUs.", "HSE06 single point with band energies (24 atoms, 30 k-points, bands at 3 k-points): 81 s on 16 vCPUs (AMD EPYC).", "HSE06 single point, 3 runs (cell with vacuum): from 39 s (24 atoms, 9 k-points) to 16 min (72 atoms, 6 k-points) on 16 vCPUs, summing to 23 min.", "Together these used 20 vCPU-hours.", "These runs were for 3 cuts of its faces together."]}}